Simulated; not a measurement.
{"formula": "Ba2Ga3Si", "space_group": "P-6m2", "property": "relaxed structure and formation energy", "method": {"name": "r²SCAN", "program": "dft", "known_error": "On alloys and other crystals with few anions or none in our tests, it missed measured formation enthalpies by 0.05 eV per atom and volumes by 1.5% on average. Its competing phases and elements may have used any of our builds. Put on one zero, their energies agreed within 0.13 meV per atom in nine of ten, but about one magnetic run in fifty ended in another state."}, "notes": ["A learned potential took the relaxation's first steps, and DFT finished it. No distortion of lower symmetry was looked for, except any that an order of spins or orbitals brings, so the crystal may be unstable against one.", "The hull is built from a list of measured and predicted phases of these elements, in the same method. Most of those were relaxed by a learned potential and then loosely by DFT, which in a few left the potential's cell as it was.", "The states at the Fermi level are averaged over about 0.1 eV.", "A label such as Ga1 counts that element's sites, in the structure's order.", "The formation energy is relative to bcc Ba, α-Ga and diamond Si."], "structure": {"cell": {"a": 4.327, "c": 10.3}, "sites": [["Ba", "2g", 0, 0, 0.2494], ["Ga", "1c", "1/3", "2/3", 0], ["Ga", "1d", "1/3", "2/3", 0.5], ["Ga", "1e", "2/3", "1/3", 0], ["Si", "1f", "2/3", "1/3", 0.5]], "relaxed_in": "r²SCAN", "before_relaxation": {"source": "a calculated one, made by putting other elements into a structure from the Materials Project or the Crystallography Open Database and relaxing it with the learned potential PET-OMat", "space_group": "P-6m2", "cell": {"a": 4.381, "c": 10.27}, "sites": [["Ba", "2g", 0, 0, 0.2508], ["Ga", "1c", "1/3", "2/3", 0], ["Ga", "1d", "1/3", "2/3", 0.5], ["Ga", "1e", "2/3", "1/3", 0], ["Si", "1f", "2/3", "1/3", 0.5]]}}, "values": {"formation_energy_eV_per_atom": -0.556, "energy_above_hull_meV_per_atom": 30, "cohesive_energy_eV_per_atom": 3.43, "band_gap_eV": 0.0, "states_at_fermi_level_per_eV_per_atom": 0.52, "unenhanced_sommerfeld_coefficient_mJ_per_K2_per_mol_of_atoms": 1.22, "density_g_per_cm3": 5.09, "volume_Å3_per_atom": 27.83, "magnetic_order": "none", "dimensions_of_bonding": 3, "is_polar": false, "nearest_neighbours_Å": {"Ga–Ga": 2.5, "Ga–Si": 2.5, "Ba–Ga": 3.58}, "neighbours": {"Ba": "9 Ga (6 at 3.58 and 3 at 3.59 Å), 3 Si at 3.59 Å and 6 Ba at 4.33 Å", "Ga1": "3 Ga at 2.50 Å and 6 Ba at 3.58 Å", "Ga2": "3 Si at 2.50 Å and 6 Ba at 3.59 Å", "Ga3": "3 Ga at 2.50 Å and 6 Ba at 3.58 Å", "Si": "3 Ga at 2.50 Å and 6 Ba at 3.59 Å"}, "lowest_mixture_of_other_formulas": [{"formula": "Ba3Ga4Si2", "space_group": "C2/m", "share_of_atoms": 0.5, "formation_energy_eV_per_atom": -0.576, "structure_is_from": "Alexandria"}, {"formula": "Ba3Ga5Si", "space_group": "P-62m", "share_of_atoms": 0.5, "formation_energy_eV_per_atom": -0.585, "structure_is_from": "our own calculations"}], "energy_above_that_mixture_meV_per_atom": 25}, "notes_on_the_results": {"notes": ["The crystal lies 30 meV per atom above another structure of this formula, one from OQMD in space group Fmmm. That structure has a formation energy of −0.585 eV per atom and 27.8 Å³ per atom, and is listed with 12 atoms in its primitive cell. On its own mesh of k-points, that structure's gap is zero in r²SCAN.", "No lower state came from starting with parallel or opposed spins. The first, coarse run had moments, which died in the relaxation."]}, "run_times": {"relaxation_and_ground_state": ["r²SCAN single point, 8 runs: from 7 s (6 atoms, 256 k-points, light settings) to 32 s (6 atoms, 256 k-points, spin-polarised, light settings) on 4 vCPUs (AMD EPYC), summing to 2.4 min.", "r²SCAN single point, 2 runs (12 atoms, 128 k-points, spin-polarised, light settings): 13 s each on 16 vCPUs (AMD EPYC).", "r²SCAN relaxation (6 atoms, 324 k-points, spin-polarised, 4 steps): 17 s on 16 vCPUs (AMD EPYC).", "r²SCAN single point with band energies (6 atoms, 324 k-points, bands at 128 k-points): 19 s on 4 vCPUs (AMD EPYC).", "Together these used 22 vCPU-minutes."]}}